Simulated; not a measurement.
{"title": "the first reaction of H₂O₂ near the Si–Ge back bond of (*Ge)(*Si)(*SiH)SiH, on Si(100)-(2×1), with one H on each dimer atom", "sort": "an etchant's first reaction at a bond", "process": "chemical etching, by neutral molecules or atoms in a vacuum, with no ions, light or solvent", "equation": "the surface + H₂O₂(g) → H₂O (near the surface, with no covalent bond to it) + O (on its neighbour Ge48 and a further Si56), with the surface's Ge48–Si56 parted", "notation": "A star marks an atom that is bound to the rest of the solid, a dot a dangling bond, and (g) one molecule or atom in the gas.", "surface": "Si(100)-(2×1), with one H on each dimer atom. Ge took the place of one of the Si atoms that bind the reacting atom to the solid.", "molecules": ["H₂O₂, hydrogen peroxide"], "method": {"slab": "The slab was cut from the bulk crystal, with 7 atomic layers and an H-capped back. The lowest 2 layers and their H are held. For this record DFT relaxed all but the 32 held atoms of the slab's 80 (GeSi₅₅H₂₄), in a periodic cell of 10.87 by 10.87 Å at 90° (1.18 nm²) that is 25 Å high.", "dft": "Plane-wave PAW DFT, with a cutoff of 540 eV (around which the plane waves fade out), a 2×2 mesh of k-points shifted from Γ by 0.5 and 0.5 of a step, Gaussian smearing of 0.01 eV and a dipole correction. Each gas is one molecule in a box, at the same cutoff. Structures were converged on r²SCAN+rVV10's own forces, to 0.03 eV/Å unless a doubt says otherwise, by our optimiser, in which a learned potential only chooses the next point. Each energy is then a single point with a search for lower electronic states, magnetic ones included. The values in HSE06-D3(BJ), rev-vdW-DF2 and RPBE are such single points on r²SCAN+rVV10's structures, and not those methods' own minima or saddles. RPBE has no dispersion term, so can put a state that dispersion binds, as it does a large adsorbed molecule, far too high.", "search": "Paths were searched with the potential PET-MAD (PET-MAD-S 1.6, learned from r²SCAN without spin), with D3(BJ) added. From 3 choices of reacting atoms it relaxed 152 poses with the bonds half made, tried to climb from 26 of them to saddles, and drove the bonds from 10 other starts, and found 24 paths, repeats included. The choices were of these sorts: end on; side on. 5 of the lowest paths were then tried in DFT. The record gives one that runs downhill from the gas if there is one, and otherwise the lowest, preferring those without side reactions. Each saddle has a negative curvature in DFT, and was followed down on both sides. A lower path, or another reaction altogether, may exist. Any barrier between the gas and the path's start wasn't searched for in DFT. Beside those counts, a second search from 40 new starts, with another learned potential, offered DFT no further path. Paths that begin after some other reaction were refused.", "clusters": "A value “on a cluster” is the slab's in HSE06-D3(BJ), plus the named method's less HSE06-D3(BJ)'s on H20GeO2Si9, which is cut from each structure around the reacting atoms, with H on its 14 cut bonds. A gas is its own cluster. Those runs are the DFT code's, all-electron and scalar-relativistic, with the functionals in x2c-TZVPPall with added diffuse functions, and with no counterpoise correction. Whatever the cluster leaves out, such as most of a molecule's binding by dispersion, stays the hybrid's. As a test of the cut, the change from r²SCAN+rVV10 to HSE06-D3(BJ) in the barrier differs by 0.04 eV between cluster and slab, or 6% of that value.", "zero_point_terms": "They are harmonic, from the vibrations of 14 atoms at and around the reacting bonds, with all the others held.", "warnings": "The optimiser's points go through the program's interface for dynamics, which can warn of a trajectory's energy whenever the search jumps to an unrelated structure. A real change of electronic state at a given structure shows against its single point, and is then listed as a doubt."}, "known_errors": ["Where 17 saddles from the same search were set against experiments, mostly for small molecules on silicon and metals, r²SCAN+rVV10's energy from the gas was off by 0.38 eV on average (70% of their mean size), and too low in 16. Against seven measured activation energies of eliminations from silanes, halodisilanes and germanes in the gas, r²SCAN+rVV10 with zero-point terms was off by 0.18 eV on average (8%), and missed our mark on the changes between like reactions (0.28 eV off, or about 100% of their mean size). On those molecules ωB97M-V (7%) and CCSD(T) (5%) met our marks. The highest step of one atom's removal didn't predict the measured activation energies of eight whole etches of Si and SiO₂, and missed our mark. Three of those, all by halogens or their atoms, had a stage for which no path to a stable product was found, and the other five were off by 0.8 eV on average (about 80%).", "In a random 44 steps with a whole barrier, a harder search from another seed moved that by a mean 0.04 eV (3%), and lowered no highest saddle by over 0.05 eV, but in two it found only a barrier 0.3 or 0.5 eV (5 or 48%) higher. Of eight with a partial or stray path, it lowered one by 1.05 eV (75% of those barriers' mean). Of 11 with no barrier, it gave a saddle in one. ", "Energies are electronic ones, extrapolated to no smearing, with no zero-point, thermal or entropy terms and no spin–orbit coupling. They hold for this slab and coverage, and the slab's size wasn't varied for this case.", "Only this bond was searched, so the etchant may react more easily at another. "], "doubts": ["This is the flat monohydride, whereas a wafer that was last cleaned in HF is rougher and richer in H.", "Some of these results are doubtful; see the notes after them."], "reacting_bonds": {"mechanism_searched": "A search for the cleavage of just this bond found no path from the whole etchant and surface. So this one asked only for one O–O bond's parting beside it, and the equation tells what followed.", "how_the_search_began": "side on", "bonds_to_break": ["O81–O82"], "pairs_that_the_search_drew_together": ["Si49–O81", "Ge48–O82"], "bonds_free_to_break_or_stay": ["Si49–Ge48"]}, "outcome": "One saddle was found on the path.", "values": [{"quantity": "barrier", "definition": "The energy of the saddle less that of the path's start.", "eV": {"r²SCAN+rVV10": 0.72, "HSE06-D3(BJ)": 1.14, "rev-vdW-DF2": 0.58, "RPBE": 0.85, "ωB97M-V on a cluster": 1.35}, "agreement": "The slab's 3 methods with dispersion span 0.56 eV, or 78% of r²SCAN+rVV10's value.", "zero_point_term_to_add_eV": {"r²SCAN+rVV10": -0.05}}, {"quantity": "saddle's energy from the gas", "definition": "The energy of the saddle less that of the reactants apart. It's negative where the saddle lies below the gas's level.", "eV": {"r²SCAN+rVV10": 0.44, "HSE06-D3(BJ)": 0.89, "rev-vdW-DF2": 0.32, "RPBE": 0.99, "ωB97M-V on a cluster": 1.09}, "agreement": "The slab's 3 methods with dispersion agree on the sign, and span 0.57 eV, or 130% of r²SCAN+rVV10's value. RPBE, without dispersion, has the same sign as r²SCAN+rVV10.", "zero_point_term_to_add_eV": {"r²SCAN+rVV10": -0.02}}, {"quantity": "reverse barrier", "definition": "The energy of the saddle less that of the path's end.", "eV": {"r²SCAN+rVV10": 4.65, "HSE06-D3(BJ)": 4.92, "rev-vdW-DF2": 4.25, "RPBE": 4.21, "ωB97M-V on a cluster": 5.34}, "agreement": "The slab's 3 methods with dispersion span 0.67 eV, or 14% of r²SCAN+rVV10's value.", "zero_point_term_to_add_eV": {"r²SCAN+rVV10": -0.06}}, {"quantity": "largest rise", "definition": "Each method's own largest rise from one state to a later one, between the reactants and the products, among the states that it calculated. In r²SCAN+rVV10 it's from the path's start to the saddle.", "eV": {"r²SCAN+rVV10": 0.72, "HSE06-D3(BJ)": 1.14, "rev-vdW-DF2": 0.58, "RPBE": 0.99, "ωB97M-V on a cluster": 1.35}, "agreement": "The slab's 3 methods with dispersion span 0.56 eV, or 78% of r²SCAN+rVV10's value.", "zero_point_term_to_add_eV": {"r²SCAN+rVV10": -0.05}}, {"quantity": "adsorption energy", "definition": "The energy of the path's start less that of the reactants apart. It's negative where the gas binds, before it reacts. Only places near the reacting sites were searched.", "eV": {"r²SCAN+rVV10": -0.28, "HSE06-D3(BJ)": -0.25, "rev-vdW-DF2": -0.26, "RPBE": 0.13, "ωB97M-V on a cluster": -0.27}, "agreement": "The slab's 3 methods with dispersion agree on the sign, and span 0.03 eV, or 11% of r²SCAN+rVV10's value. RPBE, without dispersion, has the opposite sign to r²SCAN+rVV10.", "zero_point_term_to_add_eV": {"r²SCAN+rVV10": 0.03}}, {"quantity": "reaction energy", "definition": "The energy of the path's end less that of the reactants apart. It's negative where the step releases energy. The product is the minimum in which this path ends, and may not be the lowest.", "eV": {"r²SCAN+rVV10": -4.2, "HSE06-D3(BJ)": -4.02, "rev-vdW-DF2": -3.93, "RPBE": -3.22, "ωB97M-V on a cluster": -4.26}, "agreement": "The slab's 3 methods with dispersion agree on the sign, and span 0.27 eV, or 6% of r²SCAN+rVV10's value. RPBE, without dispersion, has the same sign as r²SCAN+rVV10.", "zero_point_term_to_add_eV": {"r²SCAN+rVV10": 0.04}}], "rate_constants": {"about": "log₁₀ of rates in s⁻¹ over one saddle at one site, by harmonic transition-state theory. Each takes its method's energies, and r²SCAN+rVV10's quantum vibrations of the atoms that the zero-point terms cover, with those under 50 cm⁻¹ raised to that. The spread is that of the methods with dispersion. It isn't the whole error, since tunnelling, other paths, anharmonic motion and the other atoms' entropy are left out. None is given where a barrier is too low for the theory, or from a molecule that the method binds by under 3kT. They haven't been checked against measurements, and aren't rates of growth or etching.", "tables": [{"of": "From the gas over the saddle. It's for a free site and an ideal gas at 1 Torr, and holds while adsorbed molecules mostly desorb again. None is given where they would mostly fill the site.", "rates": [{"celsius": 25, "log10_per_second": {"r²SCAN+rVV10": -5.5, "HSE06-D3(BJ)": -13.1, "rev-vdW-DF2": -3.4, "RPBE": -14.7, "ωB97M-V on a cluster": -16.4}, "spread_in_decades": 13.0}, {"celsius": 250, "log10_per_second": {"r²SCAN+rVV10": -2.2, "HSE06-D3(BJ)": -6.5, "rev-vdW-DF2": -1.0, "RPBE": -7.4, "ωB97M-V on a cluster": -8.4}, "spread_in_decades": 7.4}, {"celsius": 600, "log10_per_second": {"r²SCAN+rVV10": -0.2, "HSE06-D3(BJ)": -2.8, "rev-vdW-DF2": 0.5, "RPBE": -3.4, "ωB97M-V on a cluster": -3.9}, "spread_in_decades": 4.4}]}, {"of": "From the path's start over the saddle. The molecule can desorb instead, so this doesn't rank gases by how readily they react.", "rates": [{"celsius": 25, "log10_per_second": {"r²SCAN+rVV10": 0.3, "HSE06-D3(BJ)": -6.8, "rev-vdW-DF2": 2.9, "RPBE": null, "ωB97M-V on a cluster": -10.3}, "spread_in_decades": 13.2}, {"celsius": 250, "log10_per_second": {"r²SCAN+rVV10": 5.2, "HSE06-D3(BJ)": 1.2, "rev-vdW-DF2": 6.7, "RPBE": null, "ωB97M-V on a cluster": -0.8}, "spread_in_decades": 7.5}, {"celsius": 600, "log10_per_second": {"r²SCAN+rVV10": 7.9, "HSE06-D3(BJ)": null, "rev-vdW-DF2": null, "RPBE": null, "ωB97M-V on a cluster": 4.2}}]}, {"of": "Backwards from the path's end over the saddle.", "rates": [{"celsius": 25, "log10_per_second": {"r²SCAN+rVV10": -65.1, "HSE06-D3(BJ)": -69.6, "rev-vdW-DF2": -58.3, "RPBE": -57.6, "ωB97M-V on a cluster": -76.9}, "spread_in_decades": 18.6}, {"celsius": 250, "log10_per_second": {"r²SCAN+rVV10": -31.6, "HSE06-D3(BJ)": -34.2, "rev-vdW-DF2": -27.8, "RPBE": -27.4, "ωB97M-V on a cluster": -38.4}, "spread_in_decades": 10.6}, {"celsius": 600, "log10_per_second": {"r²SCAN+rVV10": -13.8, "HSE06-D3(BJ)": -15.4, "rev-vdW-DF2": -11.5, "RPBE": -11.3, "ωB97M-V on a cluster": -17.9}, "spread_in_decades": 6.4}]}]}, "notes": ["Where two minima follow each other on the path, the saddle between them wasn't located. They can differ in conformation or in bonding."], "states": {"about": "All of these are r²SCAN+rVV10's, unless a key names another method. An atom's number is its place in the cell, and a bonded neighbour is any atom within about 1.3 times the sum of the covalent radii, which at a saddle can be a mere contact. Energies count from the surface before the step, with any arriving gas far away. An imaginary wavenumber is from DFT's curvature along a direction that the optimiser's model gave, so its size is a lower limit. Stiff vibrations are the harmonic ones above 1300 cm⁻¹, of the atoms around the reacting bonds alone. Bader's charges are left out where their basins were doubtful, and on a slab with covalent bonds between like atoms, where their signs can mislead. Löwdin's are on another scale, and are too positive by the electrons that their orbitals miss, as their mean shows. A slab's gap and edges are those of the whole thin slab at its k-points, surface states and underside included, so they aren't the material's own. Those points omit Γ, so they can overstate even the slab's gap, and serve only to compare states. Where a molecule has no bound empty level, its LUMO is a state of its box. The dipole is the whole cell's, and is positive where its positive end is on top.", "in_order": [{"state": "the surface before the step", "is": "a minimum", "lengths_Å": {"Si49–Ge48": 2.39}, "stiff_vibrations_per_cm": [2155, 2159, 2163], "bonded_neighbours_Å": {"Ge48": "Si36 2.39, Si49 2.39, Si56 2.39, Si33 2.41", "Si49": "H73 1.49, Si41 2.35, Si52 2.41, Ge48 2.39"}, "loewdin_charges_e": {"Ge48": -0.09, "Si49": 0.18, "mean of all atoms": 0.04}, "gap_eV": {"r²SCAN+rVV10": 1.68, "HSE06-D3(BJ)": 2.11}, "band_edges_from_the_vacuum_eV": {"r²SCAN+rVV10": {"highest_filled": -5.23, "lowest_empty": -3.54}, "HSE06-D3(BJ)": {"highest_filled": -5.47, "lowest_empty": -3.36}}, "dipole_e_Å": 0.04}, {"state": "the arriving gas", "is": "a molecule of H₂O₂", "lengths_Å": {"O81–O82": 1.45}, "stiff_vibrations_per_cm": [1335, 1441, 3755, 3759], "bonded_neighbours_Å": {"O81": "H83 0.97, O82 1.45", "O82": "H84 0.97, O81 1.45"}, "loewdin_charges_e": {"O81": -0.36, "O82": -0.36, "mean of all atoms": 0.04}, "homo_lumo_gap_eV": {"r²SCAN+rVV10": 5.96, "HSE06-D3(BJ)": 7.36}}, {"state": "the path's start", "is": "a minimum", "energy_eV": -0.28, "lengths_Å": {"O81–O82": 1.45, "Si49–O81": 4.04, "Ge48–O82": 3.25, "Si49–Ge48": 2.39}, "stiff_vibrations_per_cm": [1364, 1424, 2156, 2172, 2184, 3642, 3673], "bonded_neighbours_Å": {"Ge48": "Si49 2.39, Si56 2.39, Si36 2.39, Si33 2.41", "Si49": "H73 1.49, Si41 2.35, Si52 2.40, Ge48 2.39", "O81": "H83 0.97, O82 1.45", "O82": "H84 0.97, O81 1.45"}, "loewdin_charges_e": {"Ge48": -0.07, "Si49": 0.19, "O81": -0.34, "O82": -0.35, "mean of all atoms": 0.04}, "gap_eV": {"r²SCAN+rVV10": 1.68, "HSE06-D3(BJ)": 2.11}, "dipole_e_Å": -0.02}, {"state": "intermediate 1", "is": "a minimum", "energy_eV": -0.16, "lengths_Å": {"O81–O82": 1.45, "Si49–O81": 5.81, "Ge48–O82": 3.42, "Si49–Ge48": 2.39}}, {"state": "the saddle", "is": "a saddle", "energy_eV": 0.44, "lengths_Å": {"O81–O82": 1.71, "Si49–O81": 5.82, "Ge48–O82": 2.75, "Si49–Ge48": 2.4}, "imaginary_wavenumber_per_cm": 425, "stiff_vibrations_per_cm": [2045, 2148, 2161, 3667, 3676], "bonded_neighbours_Å": {"Ge48": "Si49 2.40, Si36 2.41, Si33 2.42, Si56 2.52", "Si49": "H73 1.49, Si41 2.35, Si52 2.41, Ge48 2.40", "O81": "H83 0.97", "O82": "H84 0.97, Si56 1.98"}, "loewdin_charges_e": {"Ge48": -0.08, "Si49": 0.17, "O81": -0.46, "O82": -0.4, "mean of all atoms": 0.04}, "gap_eV": {"r²SCAN+rVV10": 0.93, "HSE06-D3(BJ)": 1.47}, "dipole_e_Å": 0.11, "other_bonds_since_the_reactants": "Si56–O82 formed"}, {"state": "the path's end", "is": "a minimum", "energy_eV": -4.2, "lengths_Å": {"O81–O82": 2.86, "Si49–O81": 5.8, "Ge48–O82": 1.84, "Si49–Ge48": 2.37}, "stiff_vibrations_per_cm": [1628, 2153, 2161, 2170, 3663, 3854], "bonded_neighbours_Å": {"Ge48": "O82 1.84, Si49 2.37, Si33 2.41, Si36 2.42", "Si49": "H73 1.49, Si41 2.32, Si52 2.40, Ge48 2.37", "O81": "H83 0.96, H84 0.97", "O82": "Si56 1.65, Ge48 1.84"}, "loewdin_charges_e": {"Ge48": 0.39, "Si49": 0.17, "O81": -0.7, "O82": -0.76, "mean of all atoms": 0.04}, "gap_eV": {"r²SCAN+rVV10": 1.84, "HSE06-D3(BJ)": 2.27}, "dipole_e_Å": 0.16, "other_bonds_since_the_reactants": "Si56–O82 and O81–H84 formed, and Ge48–Si56 and O82–H84 parted"}]}, "structures": {"about": "Positions in Å of the reacting groups and the atoms that hold them, with the vacuum along +z. The minima and saddles are r²SCAN+rVV10's. The slab is periodic in its plane, so two bonded atoms may be printed a cell apart.", "the path's start": "Si33 -0.01 5.45 12.48; Si36 2.72 2.71 12.23; Si41 4.16 6.71 13.73; Ge48 1.43 4.01 13.77; Si49 3.26 4.94 14.99; Si52 4.94 3.22 14.95; Si56 0.50 2.17 14.98; H73 2.91 5.32 16.39; O81 0.39 6.03 17.63; O82 0.05 5.44 16.35; H83 0.36 6.97 17.40; H84 -0.88 5.21 16.50", "the saddle": "Si33 -0.02 5.46 12.48; Si36 2.72 2.68 12.25; Si41 4.16 6.72 13.72; Ge48 1.43 4.03 13.79; Si49 3.29 4.94 14.99; Si52 4.96 3.22 14.97; Si56 0.41 2.13 15.08; H73 2.91 5.33 16.38; O81 -2.15 3.36 16.35; O82 -0.75 3.69 15.44; H83 -1.85 2.48 16.66; H84 -0.35 4.28 16.10", "the path's end": "Si33 -0.04 5.50 12.45; Si36 2.68 2.68 12.29; Si41 4.21 6.77 13.68; Ge48 1.51 4.21 13.76; Si49 3.37 5.04 14.99; Si52 4.96 3.24 14.97; Si56 0.39 1.79 15.28; H73 2.94 5.42 16.36; O81 -2.08 3.27 16.02; O82 0.66 3.41 15.18; H83 -2.28 3.32 16.96; H84 -1.22 3.72 15.93"}, "notes_on_the_results": {"doubts": ["By the path's end, Ge48–Si56 and O82–H84 parted too. The search didn't ask for that, and the energies include it."]}, "run_times": ["r²SCAN+rVV10 relaxation, with the learned potential PET-MAD choosing the steps, 12 runs (80 to 84 atoms): 42 to 222 s each on 16 vCPUs (AMD EPYC, AMD EPYC 9755, Intel Xeon, Intel Xeon 6975P-C).", "r²SCAN+rVV10 single point, with a search for lower electronic states, 16 runs (80 to 84 atoms): 54 to 194 s each on 16 vCPUs (AMD EPYC, Intel Xeon, Intel Xeon 6975P-C).", "search for the step's paths with the learned potential PET-MAD and D3(BJ), 2 runs (84 atoms): 1,886 to 5,645 s each on 16 vCPUs (AMD EPYC, Intel Xeon).", "starts for a second search with the learned potential PET-MAD and D3(BJ), 2 runs (84 atoms): 221 to 305 s each on 8 vCPUs (AMD EPYC).", "searches for saddles and their ends with a learned potential, and not DFT, 2 runs (84 atoms): 171 to 182 s each on one shared H100.", "r²SCAN+rVV10 relaxation of a molecule in the DFT code, with the learned potential PET-MAD choosing the steps (4 atoms): 34 s on 8 vCPUs (Intel Xeon).", "r²SCAN+rVV10 single point of a molecule in the DFT code, with a search for lower electronic states (4 atoms): 22 s on 8 vCPUs (AMD EPYC).", "r²SCAN+rVV10 search for saddles and their ends in the DFT code, with the learned potential PET-MAD choosing the steps, 2 runs (84 atoms): 3,317 to 5,205 s each on 16 vCPUs (AMD EPYC, AMD EPYC 9755).", "search for the lowest product with the learned potential PET-MAD and D3(BJ) (84 atoms): 424 s on 16 vCPUs (AMD EPYC).", "rev-vdW-DF2 single point of a molecule in the DFT code, with a search for lower electronic states (4 atoms): 14 s on 8 vCPUs (AMD EPYC).", "RPBE single point of a molecule in the DFT code, with a search for lower electronic states (4 atoms): 11 s on 8 vCPUs (AMD EPYC).", "HSE06-D3(BJ) single point of a molecule in the DFT code, with a search for lower electronic states (4 atoms): 21 s on 8 vCPUs (AMD EPYC).", "ωB97M-V single point of a molecule in the DFT code, with a search for lower electronic states (4 atoms): 61 s on 8 vCPUs (AMD EPYC).", "rev-vdW-DF2 single point, with a search for lower electronic states, 3 runs (80 to 84 atoms): 42 to 113 s each on 16 vCPUs (AMD EPYC, Intel Xeon).", "RPBE single point, with a search for lower electronic states, 3 runs (80 to 84 atoms): 23 to 97 s each on 16 vCPUs (AMD EPYC, Intel Xeon).", "HSE06-D3(BJ) single point, with a search for lower electronic states (80 atoms): 18 s on one H200.", "ωB97M-V single point, with a search for lower electronic states (80 atoms): 34 s on one H200.", "HSE06-D3(BJ) single point, with a search for lower electronic states, 2 runs (84 atoms): 299 to 381 s each on 16 vCPUs (Intel Xeon).", "ωB97M-V single point, with a search for lower electronic states, 2 runs (84 atoms): 1,032 to 1,733 s each on 16 vCPUs (Intel Xeon).", "r²SCAN+rVV10 force constants by finite differences in the DFT code, 6 runs (80 to 84 atoms): 562 to 1,226 s each on 16 vCPUs (AMD EPYC, Intel Xeon).", "r²SCAN+rVV10 force constants by finite differences in the DFT code (4 atoms): 80 s on 8 vCPUs (AMD EPYC).", "rev-vdW-DF2 single points on 3 structures in the DFT code, with a search for lower electronic states (84 atoms): 188 s on 16 vCPUs (Intel Xeon).", "RPBE single points on 3 structures in the DFT code, with a search for lower electronic states (84 atoms): 298 s on 16 vCPUs (Intel Xeon).", "HSE06-D3(BJ) single points on 3 structures in the DFT code, with a search for lower electronic states (84 atoms): 51 s on one H100.", "single points of a molecule or a capped cluster in HSE06-D3(BJ), ωB97M-V, r²SCAN+rVV10, in a triple-zeta basis, in the DFT code, 5 runs (4 to 32 atoms): 7 to 76 s each on 8 vCPUs (AMD EPYC).", "search for open lines to the bond with the learned potential PET-MAD and D3(BJ) (84 atoms): 616 s on 16 vCPUs (AMD EPYC).", "search for an intact product with the learned potential PET-MAD and D3(BJ) (84 atoms): 567 s on 16 vCPUs (AMD EPYC)."]}